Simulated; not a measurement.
{"formula": "As2Te3", "space_group": "C2/m", "property": "a dopant's or impurity's charge states, levels and formation energy", "of": {"defect": "H on Te's site", "site": ["Te", "4i", 0.4653, 0, 0.7121]}, "series": ["Guests on Te's site in As2Te3 (C2/m)", "H on Te's site in different crystals"], "results": {"r²SCAN+rVV10": {"method": {"name": "r²SCAN+rVV10 supercell at one k-point, searched from several starting structures in PBEsol, corrected for its size, and set against HSE06's band edges, with the energies of the states that are stable or nearly so from a larger supercell of 100 atoms at four k-points", "program": "VASP 6.6.1 for the supercells and the alignment of the band edges, and our DFT code for the host's permittivities, gap in HSE06 and competing phases, with our own scripts for the search, the relaxations and the size correction", "known_error": "As it's run here, 16 levels of single donors were 0.12 eV from measured ones on average, or 39% of their mean depth. It gave no value for 4 more, which may be the harder ones. For impurities of all sorts it missed our pass mark in Ge, since it lacked over a fifth of the levels and it often mistook the change from one guest to another: 29 levels were 24% of the gap off on average, and mostly too high. The tests of the method as it's run here weren't blind: the calculation, and our rules for which values count, were refined after results on those cases had been seen, though nothing was fitted to them. With earlier builds and no larger supercell, a blind test missed our pass mark on 20 donors, whose depths were 0.15 eV from measured ones on average (75% of the mean depth). Formation energies were checked only for 8 interstitial 3d metals in Si, and were 0.43 eV (16%) from measured ones on average, and mostly too low.", "formation_energies": "They are VASP's, all raised by 0.01 eV, which is our DFT code's difference from it on single points at a charge of +1, each with its own elements. That is because VASP's PAW files here are lighter."}, "values": {"host_band_gap_in_HSE06_eV": 0.76, "stable_charges": [1, -1], "further_charges_may_be_stable": true, "transition_levels": [{"charges": "+1/-1", "above_valence_band_eV": 0.59, "below_conduction_band_eV": 0.17}], "formation_energy_with_fermi_level_at_valence_band_top_eV": {"+1": 1.22, "0": 1.85, "-1": 2.39}, "formation_energy_with_fermi_level_in_mid_gap_eV": 1.6, "growth_for_these_energies": {"favours_the_defect": "most", "chemical_potentials_from_elements_at_0_K_eV": {"H": -0.71, "Te": -0.01}, "in_equilibrium_with": ["elemental As", "H₂ gas at 1000 K and 1 bar"]}, "capture_of_a_carrier": {"check_of_the_relaxation_energy": {"method": "r²SCAN+rVV10 in VASP, on its own structures, corrected for each cell's size", "in_the_first_supercell_at_one_k_point_eV": 0.17, "in_100_atoms_with_four_k_points_eV": 0.22, "doubt": "With the atoms held in the first supercell, that method's carrier may be mixed with its band, so that value isn't settled."}, "charge_before": -1, "captures": "hole", "zero_phonon_line_eV": 0.54, "relaxation_energy_eV": null, "mean_phonon_energy_meV": null, "huang_rhys_factor": null, "classical_barrier_to_nonradiative_capture_eV": null, "emission_peak_if_radiative_eV": null, "emission_width_at_300_K_eV": null}}, "bader_charges": {"method": "Bader's partition of r²SCAN+rVV10's density in our DFT code, on VASP's structures and spins, in units of e. They are usually much smaller than formal charges.", "by_the_cell's_charge": {"+1": {"guest": -0.24, "atom_that_it_replaces": -0.05, "nearest_neighbours": [{"element": "As", "count": 1, "mean_charge": 0.31, "in_the_perfect_crystal": 0.08}]}, "−1": {"guest": -0.24, "atom_that_it_replaces": -0.05, "nearest_neighbours": [{"element": "As", "count": 1, "mean_charge": 0.27, "in_the_perfect_crystal": 0.08}]}}}, "second_code": {"method": "Our DFT code repeated the stable states in r²SCAN+rVV10 as single points on VASP's structures and spins, with its own PAW files and its own energies of the elements. It then searched each for a lower electronic state, with the spin free and the atoms held. The structures, the band edges, any change in a larger supercell and any hydrogen-like estimate are taken from the first calculation, so those aren't checked.", "levels_above_valence_band": {"(+1/−1)": {"VASP_eV": 0.59, "dft_eV": 0.59, "difference_as_percent_of_the_gap": 0.4}}, "formation_energy_from_the_elements_in_mid_gap": {"VASP_eV": 0.89, "dft_eV": 0.9, "difference_as_percent": 1.2}, "search_by_charge": {"+1": "It found no state more than 0.05 eV lower.", "−1": "It found no state more than 0.05 eV lower."}}}, "HSE06": {"method": {"name": "HSE06 supercell at one k-point, with the atoms relaxed from where r²SCAN+rVV10 left them after a search in PBEsol, and also from where the other hybrid did, and corrected for its size, with r²SCAN+rVV10's changes of energy in a larger supercell of 100 atoms at four k-points", "program": "Our DFT code, after the semilocal runs in VASP 6.6.1, with our own scripts for the search, the relaxations and the size correction", "known_error": "As it's run here, 19 levels of single donors were 0.10 eV from measured ones on average, or 32% of their mean depth. It gave no value for 1 more, which may be the harder ones. For impurities of all sorts it missed our pass mark in Ge, since it lacked over a fifth of the levels and it often mistook the change from one guest to another: 30 levels were 24% of the gap off on average, and mostly too high. The tests of the method as it's run here weren't blind: the calculation, and our rules for which values count, were refined after results on those cases had been seen, though nothing was fitted to them. With an earlier build of VASP, no larger supercell and the atoms held, a blind test missed our pass mark on 20 donors, whose depths were 0.13 eV from measured ones on average (59% of the mean depth)."}, "values": {"host_band_gap_eV": 0.73, "stable_charges": [1, -1], "further_charges_may_be_stable": true, "transition_levels": [{"charges": "+1/-1", "above_valence_band_eV": 0.65, "below_conduction_band_eV": 0.08}]}}, "DD-RSH-CAM": {"method": {"name": "DD-RSH-CAM supercell at one k-point, with the atoms relaxed from where r²SCAN+rVV10 left them after a search in PBEsol, and also from where the other hybrid did, and corrected for its size, with r²SCAN+rVV10's changes of energy in a larger supercell of 100 atoms at four k-points", "program": "Our DFT code, after the semilocal runs in VASP 6.6.1, with our own scripts for the search, the relaxations and the size correction", "known_error": "As it's run here, 20 levels of single donors were 0.15 eV from measured ones on average, or 50% of their mean depth, and mostly too deep. For impurities of all sorts it missed our pass mark in Ge, since it lacked over a fifth of the levels and it often mistook the change from one guest to another: 30 levels were 23% of the gap off on average, and mostly too high. The tests of the method as it's run here weren't blind: the calculation, and our rules for which values count, were refined after results on those cases had been seen, though nothing was fitted to them. With an earlier build of VASP, no larger supercell and the atoms held, a blind test missed our pass mark on 17 donors, whose depths were 0.19 eV from measured ones on average (79% of the mean depth)."}, "values": {"host_band_gap_eV": 0.61, "stable_charges": [1, -1], "further_charges_may_be_stable": true, "transition_levels": [{"charges": "+1/-1", "above_valence_band_eV": 0.56, "below_conduction_band_eV": 0.05}]}}}, "formation_energy_from_the_elements_in_mid_gap": {"about": "The guest comes from its element at 0 K, and any atom that it replaces returns to its own, so no compound limits their chemical potentials. The Fermi level is in the middle of HSE06's gap, and each method has its own lowest charge there. The elements have r²SCAN's structures and magnetic orders in each method, but for weak moments and moves worth under 0.05 eV, and any change that r²SCAN found in a larger supercell is added in each. Unless it's noted otherwise, the r²SCAN and rev-vdW-DF2 values are VASP's, shifted by our DFT code's difference from it on single points in r²SCAN. The HSE06 value comes from the same code and supercells as its levels, with no dispersion forces. The rev-vdW-DF2 value comes from single points in VASP on r²SCAN's structures and spins, at each charge within 0.5 eV of the lowest in r²SCAN. HSE06's and rev-vdW-DF2's formation energies haven't been checked against measurements.", "r²SCAN+rVV10": {"program": "VASP, shifted towards our DFT code", "charge": 1, "energy_eV": 0.9}, "HSE06": {"program": "our DFT code", "charge": 1, "energy_eV": 0.54, "by_charge_with_fermi_level_at_valence_band_top_eV": {"+1": 0.17, "−1": 1.48}}, "rev-vdW-DF2": {"program": "VASP, shifted towards our DFT code", "charge": 1, "energy_eV": 0.99}, "agreement": {"on_the_sign": "they agree", "spread_eV": 0.45, "spread_as_percent_of_the_mean_size": 56}}, "explaining_quantities": {"about": "These are for the first supercell, and the charges that came out stable, except those whose energy is only an estimate. Each functional relaxes from the last one's structure, and stops once it's predicted to gain under 8 meV more (16 in r²SCAN, after its first step), so distances may be a few hundredths of an Å off its own minimum, or still the last one's. One k-point can split bonds that should be equal, by as much as 6% for a soft centre in a narrow gap, and so a splitting of that size doesn't show a real distortion. A guest's move off its site may be false too. Orbitals are Kohn–Sham ones at the supercell's one k-point, which misses the band edges, and count from that functional's own valence-band top with no correction for the cell's charge, so they aren't transition levels. The nearest atoms needn't all be bonded.", "host_band_edges_on_r²SCAN+rVV10's_structure_with_the_mean_potentials_aligned": {"r²SCAN+rVV10": {"valence_band_top_eV": 0.0, "conduction_band_bottom_eV": 0.52}, "HSE06": {"valence_band_top_eV": -0.15, "conduction_band_bottom_eV": 0.61}}, "host_static_permittivity_in_r²SCAN_principal_values": [21.2, 119.8, 139.8], "r²SCAN+rVV10": {"moments_and_shares": "within VASP's atomic spheres", "nearest_atoms_of_the_replaced_atom_Å": {"As": [2.69, 2.7, 3.0]}, "by_charge": {"+1": {"nearest_atoms_Å": {"As": [3.0], "Te": [3.06]}, "guest_off_its_site_Å": 1.24, "largest_move_of_a_host_atom_Å": 0.74, "the_cell's_moment_μB": 0, "highest_filled_orbital": {"eV": -0.12, "percent_on_the_guest": 0}, "lowest_empty_orbital": {"eV": 0.75, "percent_on_the_guest": 0}}, "-1": {"nearest_atoms_Å": {"As": [3.06], "Te": [3.01]}, "guest_off_its_site_Å": 1.26, "largest_move_of_a_host_atom_Å": 0.35, "the_cell's_moment_μB": 0, "highest_filled_orbital": {"eV": 0.15, "percent_on_the_guest": 0}, "lowest_empty_orbital": {"percent_on_the_guest": 0}}}}, "HSE06": {"moments_and_shares": "Hirshfeld's and Voronoi's, in our DFT code", "nearest_atoms_of_the_replaced_atom_Å": {"As": [2.69, 2.69, 2.99]}, "by_charge": {"+1": {"nearest_atoms_Å": {"As": [3.0], "Te": [3.02]}, "guest_off_its_site_Å": 1.3, "largest_move_of_a_host_atom_Å": 0.8, "the_cell's_moment_μB": 0, "highest_filled_orbital": {"eV": -0.2, "percent_on_the_guest": 0}, "lowest_empty_orbital": {"eV": 1.09, "percent_on_the_guest": 1}}, "-1": {"nearest_atoms_Å": {"As": [3.07], "Te": [3.0]}, "guest_off_its_site_Å": 1.29, "largest_move_of_a_host_atom_Å": 0.38, "the_cell's_moment_μB": 0, "highest_filled_orbital": {"eV": 0.11, "percent_on_the_guest": 2}, "lowest_empty_orbital": {"eV": 0.95, "percent_on_the_guest": 1}}}}, "DD-RSH-CAM": {"moments_and_shares": "Hirshfeld's and Voronoi's, in our DFT code", "nearest_atoms_of_the_replaced_atom_Å": {"As": [2.69, 2.69, 2.99]}, "by_charge": {"+1": {"nearest_atoms_Å": {"As": [3.01], "Te": [3.05]}, "guest_off_its_site_Å": 1.26, "largest_move_of_a_host_atom_Å": 0.76, "the_cell's_moment_μB": 0, "highest_filled_orbital": {"eV": -0.15, "percent_on_the_guest": 0}, "lowest_empty_orbital": {"eV": 0.91, "percent_on_the_guest": 1}}, "-1": {"nearest_atoms_Å": {"As": [3.06], "Te": [3.01]}, "guest_off_its_site_Å": 1.26, "largest_move_of_a_host_atom_Å": 0.35, "the_cell's_moment_μB": 0, "highest_filled_orbital": {"eV": 0.12, "percent_on_the_guest": 2}, "lowest_empty_orbital": {"eV": 0.82, "percent_on_the_guest": 1}}}}}, "structure": {"host": {"relaxed_in": "r²SCAN+rVV10", "relaxed_by": "our DFT code", "cell": {"a": 14.613, "b": 4.022, "c": 9.989, "beta": 94.73}, "sites": [["As", "4i", 0.1175, 0, 0.4386], ["As", "4i", 0.2951, 0, 0.8586], ["Te", "4i", 0.1283, 0, 0.9679], ["Te", "4i", 0.2785, 0, 0.3361], ["Te", "4i", 0.4653, 0, 0.7121]], "starting_structure": "a measured one from the Crystallography Open Database"}, "defect_in_r²SCAN+rVV10": {"supercell_vectors_Å": [[-0.856, 0.0, 9.952], [7.307, -10.054, 0.024], [7.307, 10.054, 0.024]], "the_16_nearest_atoms_from_the_guest_by_charge_Å": {"+1": [["As", -0.44, -1.01, -1.09], ["As", -2.3, 0.97, 1.66], ["Te", 0.47, -2.99, 0.44], ["Te", -2.96, -0.96, -0.38], ["Te", 2.53, -0.83, 2.64], ["Te", -1.36, -0.96, 3.39], ["As", 2.69, -0.91, -2.7], ["As", -1.0, 3.48, -1.63], ["As", -2.28, -2.97, 1.66], ["Te", -2.07, 1.05, -3.58], ["Te", 4.4, 1.13, -0.33], ["Te", -3.27, 3.19, -0.39], ["Te", 1.62, 1.07, -4.22], ["Te", -1.28, 3.1, 3.34], ["Te", 2.49, 3.08, 2.62], ["As", 2.55, 3.1, -2.71]], "-1": [["As", -0.44, -0.91, -1.16], ["Te", 0.45, -2.96, 0.31], ["As", -2.42, 1.27, 1.37], ["Te", -2.98, -0.86, -0.52], ["As", -0.34, 3.13, -1.07], ["Te", 2.41, -0.82, 2.51], ["Te", -1.34, -0.87, 3.3], ["As", 2.54, -0.85, -2.82], ["As", -2.3, -2.83, 1.59], ["Te", -2.9, 3.21, -0.53], ["Te", -2.19, 1.19, -3.67], ["Te", 4.29, 1.2, -0.45], ["Te", 2.41, 3.15, 2.52], ["Te", 1.48, 1.18, -4.35], ["Te", -1.37, 3.22, 3.24], ["As", 2.4, 3.22, -2.86]]}}}, "notes": {"on all the methods": ["Charges from +1 to −1 were calculated, in a supercell of 50 atoms whose images lie 10.0 Å apart. There, at one mean-value k-point, away from Γ, VASP relaxed 76 defect structures with PBEsol, and then, with r²SCAN+rVV10, the best at each charge that the defect held. A relaxation stops, often at its first step in the second functional, once it is predicted to gain under 4 meV more in the first or 8 meV in the second (16 after its first step), and that gain is counted. One that runs out of steps may have up to 50 meV left. The size correction (after Kumagai and Oba) uses a static permittivity of 21 to 140 by axis. Of the structures in PBEsol, 36 began from random distortions on the reported site, at charges of +1, 0 and −1, and five of these came to no usable end. Where PBEsol left other forms near the best there, the lowest few were relaxed in r²SCAN+rVV10 too. Last, four in PBEsol began from the best structure of a nearby charge. That stage found no clearly lower state that is counted. Since the first supercell's size can decide between close structures, six more of them, at charges of +1, 0 and −1, were relaxed in r²SCAN+rVV10 in a larger one too. For the charge −1 such a structure lies 0.19 eV (25% of HSE06's gap) below the earlier choice there, and 0.12 eV above it in the first supercell. It takes that one's place in both cells. A structure that was replaced didn't go on to the hybrids, in which it could be the lower. Each of three sites of Te had its own search through the charges. The numbers here are for the site Te3, on which the defect costs least in r²SCAN+rVV10, to within 0.05 eV, at a charge of −1.", "The levels on the other sites are only for information, and are from r²SCAN+rVV10's energies in the first supercell, counted from HSE06's valence-band top. On Te2 it costs 0.02 eV less in mid-gap, and has (+1/−1) at 0.68 eV. On Te1 it costs 0.09 eV more in mid-gap, and has (+1/0) shallow, under 0.01 eV from the conduction-band bottom by a hydrogen-like model, though that isn't settled. On Te1 the levels aren't settled, since at a charge of −1 a rearrangement reached the far half of the cell. Started from the same rearrangement, the perfect supercell gains nothing that matters in PBEsol, so the rearrangement is the defect's own, and reaches too far for this cell. So a lower state on another site may have been missed.", "Only the nearest neighbours are listed, so longer bonds may be left out.", "An element's sites are numbered in the order in which the structure lists them.", "Every value leaves out spin–orbit coupling, which in r²SCAN+rVV10 narrows the host's gap by 0.14 eV (26%).", "The host was relaxed with its symmetry kept. On a coarser k-mesh that both codes took, VASP's gap with the supercell's PAW files differs from our DFT code's in HSE06 by −0.042 eV (−5.5%), and in DD-RSH-CAM by −0.019 eV (−3.1%). The conduction-band bottom is set by our DFT code's gap, so depths below it from VASP's cells would change by as much against VASP's own.", "DD-RSH-CAM's share of exact exchange comes from the electronic permittivity in r²SCAN, and wasn't made self-consistent. Fitted to the screening in the random-phase approximation on r²SCAN's bands, its inverse range is 1.20 Å⁻¹.", "The search can still miss a lower structure. In 91 settled defects of a random sample, twelve further random starting structures at each charge that they held lowered the least energy at some Fermi level by over 0.1 eV in 11, in r²SCAN's first supercell. The median of those falls was 0.4 eV (17% of the gap), and the largest 1.9 eV. Counting unstable charges too, 27 of 424 states fell by over 0.1 eV. This record's values include no such further random structures.", "To scale any error here, 0.1 eV is 13% of this crystal's gap in HSE06. The tests and other runs of ours that the methods' notes cite mostly used earlier builds of the programs."], "on r²SCAN+rVV10": ["Aligned by the mean electrostatic potential, HSE06's valence-band top lies 0.15 eV below r²SCAN+rVV10's, and its conduction-band bottom 0.09 eV above r²SCAN+rVV10's, whose gap is 0.52 eV with the supercell's settings. Unless it is said below, a deep level stays put while those edges move, so its depth changes by that edge's shift.", "With r²SCAN+rVV10, VASP also relaxed the states that are stable or nearly so in a larger supercell, of 100 atoms whose images lie 14.6 Å apart, and corrected them likewise. That changed their energies by +0.14 eV at +1, +0.09 eV at 0 and +0.17 eV at −1. In that cell they and the perfect crystal were last relaxed with four k-points in place of one, which by itself changed their energies by up to 0.04 eV. The results include those changes, while the structures and the relaxation that follows a capture are the first cell's. Any other charge takes the change of the nearest one that was repeated, or of that one's earlier structure where the larger cell chose another. Counting from the valence-band top, and with the structures that the larger cell chose, the first cell alone gave (+1/−1) at 0.57 eV. A still larger cell might move the formation energy by up to as much again, either way.", "The level (+1/−1) takes more than one electron at once, but there the charge 0 lies 0.05 eV higher, so near that a negative U isn't shown.", "At a charge of −1 the defect can capture a hole from the valence-band top, which frees 0.54 eV. The atoms then move, by 8.4 amu^½ Å in mass-weighted distance. Any error in HSE06's gap passes into these energies. This capture is at the level (0/−1), 0.54 eV above the valence-band top and 0.22 eV below the conduction-band bottom. That isn't among the levels above, since the state at a charge of 0 misses being stable by 0.05 eV where it comes nearest. With the atoms held, the captured hole's level lies near its band as the supercell's own run has that, which needn't be at the edge from which these energies count. So it may be mixed with that band's states, which would weaken the forces, and the relaxation energy, the phonons' energy, the Huang–Rhys factor, the barrier and any emission aren't settled. In our tests of an earlier version of this method in GaN, emission peaks were 0.15 to 0.9 eV too low, or 4 to 26% of its gap.", "H₂ is taken as no richer than at 1000 K and 1 bar, and all else is at 0 K.", "The chemical potentials rest on energies at 0 K in r²SCAN+rVV10, by our DFT code, of the elements, the host and any competing phases, each relaxed within its symmetry and searched for lower magnetic states in small cells. Those phases were picked from lists of known and predicted crystals by earlier calculations and learned potentials' estimates, so one may have been missed. Unmeasured cells that seem to be only the host with a little of the guest weren't counted."], "on HSE06": ["Our DFT code then relaxed the perfect cell and four of the defect's structures in HSE06, on the same lattice but without dispersion forces. The perfect cell's atoms moved by up to 0.03 Å, which gained 0.08 eV, and the defect's structures were given the same moves beforehand. The valence-band top and the gap of 0.73 eV are HSE06's by our DFT code for the crystal's own cell, whose atoms were relaxed likewise, but on a k-mesh and with its symmetry kept. That narrowed the gap by 0.03 eV.", "At each structure's end our DFT code searched for a lower electronic state, with the net spin free. The atoms were held in that search, so it can miss a state that is lower only once they have moved. For the states that count it found none more than 0.03 eV lower.", "At a charge of +1 the defect was also relaxed from the structure and spin that it has in DD-RSH-CAM, which gave no clearly lower state that it holds tightly.", "With r²SCAN+rVV10, VASP also relaxed the states that are stable or nearly so in a larger supercell, of 100 atoms whose images lie 14.6 Å apart, and corrected them likewise. That changed their energies by +0.14 eV at +1, +0.09 eV at 0 and +0.17 eV at −1. In that cell they and the perfect crystal were last relaxed with four k-points in place of one, which by itself changed their energies by up to 0.04 eV. HSE06 wasn't run in that cell, and its energies at those charges are given the same changes. Any other charge takes the change of the nearest one that was repeated, or of that one's earlier structure where the larger cell chose another.", "As the Fermi level rises through the gap, the defect's charge goes from +1 to −1. (+1/−1) lies 0.65 eV above the valence-band top and 0.08 eV below the conduction-band bottom. It takes more than one electron at once, but there the charge 0 lies 0.08 eV higher by a hydrogen-like estimate, so near that a negative U isn't shown.", "Counting from the valence-band top, the study from r²SCAN+rVV10's energies, in HSE06's gap of 0.76 eV on r²SCAN's structure, has (+1/−1) at 0.59 eV.", "The defect's own relaxation in HSE06 gained 0.10 eV at +1, 0.04 eV at 0 and 0.05 eV at −1.", "The level (+1/−1) lies so near the conduction-band bottom that the charge −1 may not be stable."], "on DD-RSH-CAM": ["Our DFT code then relaxed the perfect cell and four of the defect's structures in DD-RSH-CAM, on the same lattice but without dispersion forces. The perfect cell's atoms moved by up to 0.02 Å, which gained 0.01 eV, and the defect's structures were given the same moves beforehand. The valence-band top and the gap of 0.60 eV are DD-RSH-CAM's by our DFT code for the crystal's own cell, whose atoms were relaxed likewise, but on a k-mesh and with its symmetry kept. That hardly changed the gap. DD-RSH-CAM's share of exact exchange falls from 100% at short range to 3% at long range, which is the inverse of the crystal's electronic permittivity, and is half way between at 0.4 Å.", "At each structure's end our DFT code searched for a lower electronic state, with the net spin free. The atoms were held in that search, so it can miss a state that is lower only once they have moved. For the states that count it found none more than 0.03 eV lower.", "At a charge of +1 the defect was also relaxed from the structure and spin that it has in HSE06, which gave no clearly lower state that it holds tightly.", "With r²SCAN+rVV10, VASP also relaxed the states that are stable or nearly so in a larger supercell, of 100 atoms whose images lie 14.6 Å apart, and corrected them likewise. That changed their energies by +0.14 eV at +1, +0.09 eV at 0 and +0.17 eV at −1. In that cell they and the perfect crystal were last relaxed with four k-points in place of one, which by itself changed their energies by up to 0.04 eV. DD-RSH-CAM wasn't run in that cell, and its energies at those charges are given the same changes. Any other charge takes the change of the nearest one that was repeated, or of that one's earlier structure where the larger cell chose another.", "As the Fermi level rises through the gap, the defect's charge goes from +1 to −1. (+1/−1) lies 0.56 eV above the valence-band top and 0.05 eV below the conduction-band bottom. It takes more than one electron at once, but there the charge 0 lies 0.05 eV higher by a hydrogen-like estimate, so near that a negative U isn't shown.", "Counting from the valence-band top, the study from r²SCAN+rVV10's energies, in HSE06's gap of 0.8 eV, has (+1/−1) at 0.59 eV. That puts (+1/−1) 0.17 eV below HSE06's conduction-band bottom.", "The defect's own relaxation in DD-RSH-CAM gained 0.03 eV at +1, 0.03 eV at 0 and 0.02 eV at −1.", "The level (+1/−1) lies so near the conduction-band bottom that the charge −1 may not be stable."]}, "run_times": ["HSE06 single point, with a search for lower states, in our DFT code (50 atoms): 14 s on one H200.", "HSE06 relaxation, with a search for lower states, in our DFT code (50 atoms): 17 s on one H100.", "HSE06 band edges of the host in our DFT code, 2 runs (10 atoms): 39 to 139 s each on 16 vCPUs (AMD EPYC, Intel Xeon).", "HSE06 relaxation of the host's own cell in our DFT code (10 atoms): 131 s on 8 vCPUs (Intel Xeon).", "HSE06 relaxation, with a search for lower states, in our DFT code, 5 runs (50 atoms): 775 to 3,304 s each on 8 vCPUs (AMD EPYC, Intel Xeon).", "DD-RSH-CAM single point, with a search for lower states, in our DFT code (50 atoms): 25 s on one H200.", "DD-RSH-CAM relaxation, with a search for lower states, in our DFT code (50 atoms): 19 s on one H200.", "DD-RSH-CAM band edges of the host in our DFT code, 2 runs (10 atoms): 56 to 156 s each on 16 vCPUs (AMD EPYC, Intel Xeon).", "DD-RSH-CAM relaxation of the host's own cell in our DFT code (10 atoms): 118 s on 8 vCPUs (Intel Xeon).", "DD-RSH-CAM relaxation, with a search for lower states, in our DFT code, 4 runs (50 atoms): 2,143 to 3,344 s each on 8 vCPUs (Intel Xeon).", "HSE06 single point of a reference in our DFT code, 2 runs (2 to 3 atoms): 5 to 46 s each on 8 vCPUs (AMD EPYC).", "r²SCAN+rVV10 single point, with a search for lower states, in our DFT code, 3 runs (50 atoms): 44 to 60 s each on 8 vCPUs (AMD EPYC).", "r²SCAN+rVV10 single point of a reference in our DFT code, 2 runs (2 to 3 atoms): 4 to 7 s each on 8 vCPUs (AMD EPYC)."]}